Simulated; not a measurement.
{"formula": "Ca5Nb4O15", "space_group": "P-3m1", "property": "Seebeck coefficient against doping and temperature", "of": {"carriers": "holes"}, "method": {"name": "Boltzmann equation at a constant relaxation time, on HSE06's bands with spin–orbit coupling, as our own script fitted them to its levels and r²SCAN's", "program": "The DFT code and BoltzTraP2 26.3.1", "known_error": "In our only tests with gaps over 1 eV in r²SCAN, on three oxides and TiCoSb, whose gaps reach 2.2 eV, it fell short of all 14 measured coefficients, typically by a third."}, "notes": ["BoltzTraP2 interpolated the bands from 91 k-points that symmetry leaves distinct, and misses further points near the edges by about 3 meV.", "Each mass is that of one parabolic band with as many holes and the same conductivity or Seebeck coefficient.", "The values without an axis are for grains of all orientations side by side.", "While one sign of carrier conducts, the coefficient depends on how the relaxation time changes with energy, and not on its length. The second set of values has scattering in proportion to the density of states, which in doped crystals missed measurements by more, nearly always falling short, and sometimes had the wrong sign.", "Doping only moves the Fermi level in the static crystal's bands, which is crude at 10²¹ per cm³. Phonon drag and polarons are left out, and whether the crystal can be so doped or so heated isn't calculated.", "The remaining notes are on the crystal's structure and ground state.", "In a wide-gap oxide of Ti, V, Nb, Ta, Mo or W, the gap in r²SCAN is typically 0 to 15% below the measured edge of absorption, by our tests."], "caution": "Some of these results are doubtful; see the notes after them.", "values": {"net_doping_per_cm3": [1e+18, 1e+19, 1e+20, 1e+21], "seebeck_coefficient_microvolt_per_K": {"300 K": [581, 385, 211, 123], "600 K": [752, 554, 362, 196], "900 K": [815, 617, 420, 231]}, "seebeck_coefficient_with_scattering_by_density_of_states_microvolt_per_K": {"300 K": [489, 292, 102, 7], "600 K": [623, 426, 233, 97], "900 K": [715, 517, 322, 160]}, "seebeck_coefficient_by_axis_microvolt_per_K": {"a": {"300 K": [584, 388, 213, 130], "600 K": [760, 562, 370, 204], "900 K": [821, 623, 426, 236]}, "c": {"300 K": [570, 374, 199, 89], "600 K": [707, 509, 315, 142], "900 K": [774, 576, 379, 195]}}, "conductivity_over_relaxation_time_1e18_per_ohm_m_s": {"300 K": [0.013, 0.13, 1.1, 6.4], "600 K": [0.0074, 0.074, 0.72, 6.2], "900 K": [0.0062, 0.062, 0.62, 5.8]}, "conductivity_over_relaxation_time_by_axis_1e18_per_ohm_m_s": {"a": {"300 K": [0.016, 0.15, 1.3, 8.0], "600 K": [0.0095, 0.094, 0.92, 8.1], "900 K": [0.0082, 0.082, 0.82, 7.8]}, "c": {"300 K": [0.0073, 0.071, 0.6, 3.3], "600 K": [0.0034, 0.033, 0.32, 2.3], "900 K": [0.0023, 0.023, 0.22, 1.9]}}, "fermi_level_below_the_valence_band_top_eV": {"300 K": [-0.11, -0.05, 0.02, 0.1], "600 K": [-0.31, -0.19, -0.07, 0.07], "900 K": [-0.53, -0.35, -0.17, 0.02]}, "conductivity_mass_in_electron_masses": {"300 K": [2.2, 2.2, 2.6, 4.4], "600 K": [3.8, 3.8, 3.9, 4.5], "900 K": [4.5, 4.5, 4.6, 4.8]}, "seebeck_mass_in_electron_masses": {"300 K": [2.0, 2.0, 2.3, 4.6], "600 K": [3.7, 3.7, 3.8, 4.6], "900 K": [4.0, 4.0, 4.1, 4.2]}, "highest_power_factor_over_relaxation_time_1e10_W_per_m_K2_s": {"300 K": 9.6, "600 K": 24, "900 K": 31}, "doping_at_that_power_factor_per_cm3": {"300 K": 1e+21, "600 K": 1e+21, "900 K": 1e+21}, "seebeck_coefficient_at_that_power_factor_microvolt_per_K": {"300 K": 123, "600 K": 196, "900 K": 231}, "gap_of_these_bands_eV": 4.02}, "structure": {"cell": {"a": 5.576, "c": 11.302}, "sites": [["Ca", "1a", 0, 0, 0], ["Ca", "2d", "1/3", "2/3", 0.2349], ["Ca", "2d", "1/3", "2/3", 0.549], ["Nb", "2c", 0, 0, 0.3218], ["Nb", "2d", "1/3", "2/3", 0.894], ["O", "3e", 0.5, 0, 0], ["O", "6i", 0.1629, 0.8371, 0.8048], ["O", "6i", 0.1727, 0.8273, 0.3948]], "relaxed_in": "r²SCAN", "starting_structure": "a guess, made by putting other elements into another crystal's structure, and relaxing or resizing it with learned potentials"}, "ground_state": {"method": "r²SCAN", "program": "dft", "energy_above_hull_meV_per_atom": 94, "magnetic_order": "none"}, "notes_on_the_results": {"notes": ["The bands are r²SCAN's, corrected by a fit to HSE06's own levels at 48 k-points. Near the edges the fit misses a point that is left out of it by about 7 meV, on average.", "The bands have a gap of 4.02 eV, against a gap of 3.09 eV in r²SCAN with spin–orbit coupling.", "Within 0.3 eV of their top, the valence bands have maxima at A (one valley), at Γ (one valley, 0.13 eV lower), at Γ (one valley, 0.15 eV lower) and at Γ (one valley, 0.17 eV lower). Near the valence band's top the fit misses one of HSE06's own levels by 26 meV, so a valley there may be only the fit's, and the holes' masses and coefficients may be well off. Valleys with a barrier of under 15 meV between them count as one.", "The highest power factor is sought among the dopings of 10¹⁷ to 10²¹ per cm³ that give the coefficient the carriers' own sign, and leave the Fermi level within 0.5 eV of the gap. At 300, 600 and 900 K it is still rising at one of those limits."]}, "run_times": {"this_property": ["r²SCAN+SOC single point with band energies, 4 runs (24 atoms, 36 k-points): from 14 s (bands at 6 k-points) to 57 s (bands at 46 k-points) on 16 vCPUs, summing to 2.4 min.", "Gaussian-process model of a hybrid's correction to the bands, 4 runs: 1 to 2 s each on 4 vCPUs (AMD EPYC), summing to 6 s.", "HSE06+SOC single point with band energies, 6 runs (24 atoms, 18 k-points, light settings): from 80 s (bands at 6 k-points) to 95 s (bands at 9 k-points) on 32 vCPUs (AMD EPYC), summing to 8.7 min.", "BoltzTraP2, band interpolation and Boltzmann transport (24 atoms, 19 bands, 91 irreducible k-points): 5 s on 4 vCPUs (AMD EPYC).", "BoltzTraP2, band interpolation and search for valleys (24 atoms, 19 bands, 91 irreducible k-points): 3 s on 4 vCPUs (AMD EPYC).", "Together these used 5.3 vCPU-hours."]}}